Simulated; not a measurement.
{"formula": "MnV2Se4S2", "space_group": "R3m", "property": "electric field gradients and quadrupole couplings", "method": {"name": "r²SCAN+rVV10", "program": "dft", "known_error": "In our tests on 74 crystals, none a known magnet or with a U, 83 quadrupole couplings lay typically 10% from the measured ones, but small ones can be far off, and in four salts with nearly degenerate d orbitals Fe's Mössbauer splittings were mostly 1.6 to 3 times too large."}, "notes": ["The gradients are for atoms at rest. Vzz is the tensor's principal value of largest size. A coupling is the size of eQVzz/h, for the isotope's tabulated quadrupole moment Q (Stone, IAEA, INDC(NDS)-0833, 2021). A site's number counts its element's sites in the structure's order.", "The gradients are those of the magnetic state, whose order, uneven filling of the orbitals or slight distortion can give a site a gradient or an asymmetry that the structure's symmetry forbids. Where it makes a site's atoms differ, the largest is given. An NQR line leaves out the hyperfine field of that order, which would split it.", "The remaining notes are on the crystal's structure and ground state.", "Without a U, r²SCAN+rVV10 can turn an insulating sulfide or selenide with moments into a metal, as r²SCAN did GaV₄S₈ in our tests, though most such metals had no gap in HSE06 either.", "r²SCAN+rVV10 can give a metal moments that are too large, or that the real one lacks, and can choose the wrong order."], "caution": "Some of these results are doubtful; see the notes after them.", "values": {"sites": {"Mn": {"Vzz_1e21_V_per_m2": 0.9, "asymmetry": 0.0, "isotope": "55Mn", "quadrupole_coupling_size_MHz": 7.15, "highest_NQR_line_MHz": 2.14}, "V1": {"Vzz_1e21_V_per_m2": -5.52, "asymmetry": 0.0, "Vzz_axis": "along c", "isotope": "51V", "quadrupole_coupling_size_MHz": 6.94, "highest_NQR_line_MHz": 1.49}, "V2": {"Vzz_1e21_V_per_m2": -5.48, "asymmetry": 0.0, "Vzz_axis": "along c", "isotope": "51V", "quadrupole_coupling_size_MHz": 6.9, "highest_NQR_line_MHz": 1.48}, "Se1": {"Vzz_1e21_V_per_m2": -9.19, "asymmetry": 0.0}, "Se2": {"Vzz_1e21_V_per_m2": -9.84, "asymmetry": 0.0}, "Se3": {"Vzz_1e21_V_per_m2": -9.67, "asymmetry": 0.0}, "Se4": {"Vzz_1e21_V_per_m2": -9.36, "asymmetry": 0.0}, "S1": {"Vzz_1e21_V_per_m2": null}, "S2": {"Vzz_1e21_V_per_m2": null}}}, "structure": {"cell": {"a": 3.332, "c": 55.571}, "sites": [["Mn", "3a", 0, 0, 0], ["V", "3a", 0, 0, 0.2239], ["V", "3a", 0, 0, 0.775], ["Se", "3a", 0, 0, 0.08], ["Se", "3a", 0, 0, 0.1369], ["Se", "3a", 0, 0, 0.8621], ["Se", "3a", 0, 0, 0.919], ["S", "3a", 0, 0, 0.3082], ["S", "3a", 0, 0, 0.3585]], "relaxed_in": "r²SCAN+rVV10", "starting_structure": "a calculated one from the Alexandria database"}, "ground_state": {"method": "r²SCAN+rVV10", "program": "dft", "energy_above_hull_meV_per_atom": 134, "magnetic_order": "ferrimagnetic", "kind_of_order_is_decided_in_this_method": false}, "notes_on_the_results": {"notes": ["In 10²¹ V/m², Vzz comes out as +0.07 (asymmetry 0.50) at S1 and +0.27 (asymmetry 0.06) at S2. That isn't given as a value, since it changes much with the k-points.", "By Löwdin's projections, V1's d orbitals hold 3.82 electrons, and dxy + dx²−y² − (dxz + dyz)/2 − dz² is −0.13, with z along the axis of Vzz; V2's d orbitals hold 3.83 electrons, and dxy + dx²−y² − (dxz + dyz)/2 − dz² is −0.13, with z along the axis of Vzz. These counts move charge from anions to cations, so they compare only between sites with like neighbours, and to about 0.03 electron. A positive imbalance makes Vzz more positive, but uneven p orbitals, which aren't counted, often outweigh it.", "At Mn, Se1, Se2, Se3 and Se4, a coarser mesh of k-points may change the gradient by up to a quarter, or by 0.04 × 10²¹ V/m² where it is small.", "The remaining notes are on the crystal's structure and ground state.", "The crystal's relaxation began in space group P3m1 with 9 atoms in the primitive cell, and didn't keep that symmetry.", "The magnetic order is undecided, since the lowest states are too close to rank with confidence."]}, "run_times": {"this_property": ["r²SCAN+rVV10 single point with electric field gradients, 2 runs (36 atoms, spin-polarised): 5.0 min (84 k-points) and 10 min (140 k-points) on 16 vCPUs (AMD EPYC).", "r²SCAN+rVV10 single point (36 atoms, 256 k-points, spin-polarised): 33 min on 16 vCPUs (AMD EPYC).", "Together these used 13 vCPU-hours."]}}